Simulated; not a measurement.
{"formula": "CaAuCdIn", "space_group": "Cmc2_1", "property": "optical response and colour of a metal", "method": {"name": "r²SCAN", "program": "dft", "known_error": "In our tests on 21 metals, its reflectance near 633 nm missed the measured one by 4 percentage points in the median, but by 19 to 28 in copper, TiN and AuAl₂, and in an earlier test by 38 in VN."}, "notes": ["The spectrum is that of independent particles, without local fields or spin–orbit coupling. The free electrons' damping isn't calculated, but taken as 0.1 eV. The transitions between bands are smeared by 0.1 eV, and their lifetimes, which would smooth peaks and dips, are left out.", "A reflectance is a flat surface's at normal incidence, and the colour is that of its mirror reflection in daylight. They and ε are means over polarisations. The film is free-standing and has that mean ε, and the sunlight is AM1.5G. The sphere is far smaller than the wavelength, and a value for a range is a mean over photon energy. The dip is the lowest clear local minimum from 390 to 750 nm, and its place is only rough.", "r²SCAN puts the filled d bands of Au too high, so any transitions from them begin too low, in a true metal by some tenths of an eV.", "The lowest plasmon is taken as the first energy at which ε₁ rises through zero with an ε₂ under 2, or under 5 if that zero is sharp. The strongest peak of energy loss can lie far higher. Over 8 eV ε₁ often grazes zero, so the plasmon can be many eV wide, and another zero could have counted. Its energy hasn't been tested against measurement."], "structure": {"cell": {"a": 4.512, "b": 10.442, "c": 7.941}, "sites": [["Ca", "4a", 0, 0.0696, 0], ["Au", "4a", 0, 0.2206, 0.4969], ["Cd", "4a", 0, 0.3649, 0.1938], ["In", "4a", 0, 0.3594, 0.8019]], "relaxed_in": "r²SCAN", "starting_structure": "a calculated one from the Open Quantum Materials Database"}, "values": {"unscreened_plasma_energy_of_free_electrons_eV": 4.57, "least_unscreened_plasma_energy_over_polarisations_eV": 3.86, "polarisation_of_plasmon_and_onset": "along c", "lowest_plasmon_eV": 9.13, "interband_onset_eV": null, "reflectance_percent": {"450 nm": 62, "550 nm": 56, "633 nm": 53, "650 nm": 54}, "permittivity_at_633_nm": {"ε1": -0.66, "ε2": 19}, "dip_in_reflectance": {"wavelength_nm": 630, "reflectance_percent": 53}, "interband_ε2": {"0.5 eV": 42, "0.75 eV": 36, "1 eV": 30, "1.25 eV": 29, "1.5 eV": 21, "2 eV": 19, "3 eV": 14, "5 eV": 3.4}, "plasmonic_quality_−ε1/ε2_at_633_nm": 0.03, "colour_CIELAB": {"L*": 80, "a*": -1, "b*": -5, "C*": 5}, "sunlight_absorbed_by_an_opaque_piece_percent": 38, "daylight_through_a_10_nm_film_percent": 21, "width_of_hyperbolic_range_eV": 0.0, "absorption_of_a_small_sphere_in_water_um2_per_um3": {"400 to 700 nm": 14, "700 to 1350 nm": 5.5}, "mean_interband_ε2_from_800_to_2500_nm": 31}, "ground_state": {"method": "r²SCAN", "program": "dft", "energy_above_hull_meV_per_atom": 0, "magnetic_order": "none"}, "notes_on_the_results": {"notes": ["The free electrons' plasma energy is 4.57 eV (4.6 along a, 3.9 along b and 5.2 along c). The plasmon is given for light polarised along c, where the crystal conducts best. That polarisation's ε₁ first rises through zero at 2.04 eV, but with an ε₂ of 17 that is too damped to count as a plasmon. The lowest zero that is sharp, or has little loss, is the plasmon at 9.13 eV.", "For light polarised along c, the ε₂ of the transitions between bands is already over 1 at 0.3 eV, the lowest energy that is looked at, so no onset is given. A clear window, in which it stays under 1 just above the plasmon, is looked for only where the plasmon lies under 5 eV.", "At 633 nm, by axis, ε is 0.83 + 18i along a, −1.7 + 25i along b and −1.1 + 16i along c. Depending on the polarisation, it reflects 51% along a, 58% along b and 51% along c, a contrast of 8 points by the unrounded values.", "The absorption of a small sphere of it in water has no strong, clear peak between 0.5 and 5 eV, but rises to 132 μm² per μm³ by 5 eV. The sphere's plasmon needs ε₁ near −3.5 and a small ε₂.", "From 1.92 eV to 2.35 eV, ε₁ is negative for one polarisation and positive for another, and that is the widest of several such stretches. But to count as hyperbolic it has to be larger in size than ε₂ in both, and no such range is 0.05 eV wide. Within that stretch it comes nearest at 2.04 eV, where ε is 1.3 + 19i along a, −2.7 + 24i along b and −0.01 + 17i along c."]}, "run_times": {"this_property": ["r²SCAN single point with independent-particle optics (8 atoms, 400 k-points, 200-point k-mesh for the optics, 126 bands, k·p interpolation between the k-points): 90 s on 4 vCPUs (AMD EPYC)."]}}